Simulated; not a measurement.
{"formula": "NaAsS2", "space_group": "P2_1/c", "property": "relaxed structure and ground state", "method": {"name": "rev-vdW-DF2", "program": "VASP 6.6.1", "in_general": "The crystal is relaxed with density functional theory in VASP, a plane-wave PAW code, using rev-vdW-DF2, a nonlocal van der Waals functional, with spin. DFT starts from a learned potential's guess (PET-MAD or PET-OMat) where that lies near the starting structure, and from the starting structure too where the guess goes far. A few collinear magnetic orders are tried wherever a moment survives, and the relaxation keeps the starting symmetry unless such an order lowers it. All this is at 0 K, for perfectly ordered crystals, without zero-point energy, spin–orbit coupling or a Hubbard U. VASP gives the energies, forces and stresses, and our own optimiser moves the atoms and the cell, with the stress corrected for the finite cutoff."}, "structure": {"cell": {"a": 5.798, "b": 11.434, "c": 5.58, "beta": 90.44}, "sites": [["Na", "4e", -0.0016, 0.1241, 0.2617], ["As", "4e", 0.4447, 0.1437, 0.7479], ["S", "4e", 0.0677, 0.1257, 0.7634], ["S", "4e", 0.4941, 0.656, 0.1728]], "relaxed_in": "rev-vdW-DF2", "starting_structure": "a measured one from the Crystallography Open Database", "before_relaxation": {"space_group": "P2_1/c", "cell": {"a": 5.859, "b": 11.291, "c": 5.569, "beta": 92.95}, "sites": [["Na", "4e", 0.0095, 0.1246, 0.2687], ["As", "4e", 0.4606, 0.1416, 0.7779], ["S", "4e", 0.0922, 0.1242, 0.7753], ["S", "4e", 0.4768, 0.6607, 0.1303]]}}, "values": {"volume_Å3_per_atom": 23.12, "density_g_per_cm3": 2.91, "formation_energy_eV_per_atom": -0.65, "band_gap_eV": 1.24, "least_direct_gap_eV": 1.34, "magnetic_order": "none"}, "measured": ["Measured at an unlisted temperature: a = 5.859 Å, b = 11.291 Å, c = 5.569 Å and β = 92.95° (Palazzi and Jaulmes, Acta Crystallographica B 33, 908, 1977; COD 2107325). The relaxed volume is 0.5% larger. In the measured cell, the relaxed fractional coordinates put every atom within 0.26 Å of its measured place."], "notes_on_the_results": {"notes": ["Relaxed NaAsS₂: space group P2_1/c, 16 atoms in the primitive cell, 23.12 Å³ per atom, 2.91 g/cm³", "Neighbours: Na has 6 S at 2.81 to 2.98 Å [NaS₆ octahedron, angles 75 to 106°]. As has 3 S (1 at 2.20, 1 at 2.36 and 1 at 2.38 Å) [AsS₃ trigonal pyramid]. S1 has 1 As at 2.20 Å and 4 Na at 2.81 to 2.89 Å. S2 has 2 As at 2.36 and 2.38 Å (103° apart) and 2 Na at 2.90 and 2.98 Å. The shortest Na–Na distance is 3.89 Å.", "DFT ends in this structure both from the starting structure and from a learned potential's guess.", "Formation energy: −0.650 eV per atom, from bcc Na (space group Im-3m), grey As (space group R-3m) and orthorhombic S₈ (space group Fddd).", "Magnetism: no moments survive from a start with parallel spins.", "Band gap (rev-vdW-DF2): 1.24 eV, indirect, from a point near k = (0.28, 0, −0.25) to the zone-boundary point k = (0.5, 0, 0). The least direct gap is 1.34 eV, at the zone-boundary point k = (0.5, 0, 0). Here k is in the reciprocal axes of the conventional cell."]}, "run_times": {"this_calculation": ["VASP, rev-vdW-DF2 single point, 3 runs (16 atoms): from 63 s (60 k-points) to 87 s (16 k-points, spin-polarised, light settings) on 32 vCPUs (AMD EPYC), summing to 3.6 min.", "The learned potential PET-OMat, finite-difference Hessian to precondition DFT's relaxation, 3 runs (16 atoms): 9 to 11 s each on 4 vCPUs (AMD EPYC), summing to 30 s.", "VASP, rev-vdW-DF2 relaxation, 3 runs (16 atoms): from 2.1 min (8 k-points, 4 steps) to 2.8 min (16 k-points, 5 steps) on 32 vCPUs (AMD EPYC), summing to 7.0 min.", "VASP, rev-vdW-DF2 single point with band energies (16 atoms, 24 k-points, bands at 111 k-points): 3.0 min on 32 vCPUs (AMD EPYC).", "Together these used 7.3 vCPU-hours."]}}